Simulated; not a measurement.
{"formula": "TaFeSi", "space_group": "Pnma", "property": "plasma frequency and Fermi velocity", "method": {"name": "r²SCAN", "program": "The DFT code and BoltzTraP2 26.3.1", "known_error": "In our tests on 28 metals, its plasma frequencies missed the measured ones by 13% in the median and were mostly too high, most of all in the magnets Fe and FeSn, at 1.7 and 2.6 times the measured."}, "notes": ["BoltzTraP2 interpolated the bands from 910 irreducible k-points. The sums over the Fermi surface are at 300 K, without spin–orbit coupling. The plasma frequency is Drude's, unscreened. All electrons are taken to have one mean free path λ, which isn't calculated. Correlations that make electrons heavier are left out.", "These are the figures of the magnetic order that is given, and can change much with that order.", "The remaining notes are on the crystal's structure and ground state.", "r²SCAN can give a metal moments that are too large, or that the real one lacks, and can choose the wrong order."], "caution": "The crystal's structure or ground state is in some doubt; see the notes after the results.", "structure": {"cell": {"a": 6.292, "b": 3.513, "c": 7.401}, "sites": [["Ta", "4c", 0.0328, 0.25, 0.1681], ["Fe", "4c", 0.1374, 0.25, 0.564], ["Si", "4c", 0.2673, 0.25, 0.8698]], "relaxed_in": "r²SCAN", "starting_structure": "a calculated one from the Materials Project"}, "values": {"plasma_frequency_eV": 2.44, "rms_fermi_velocity_1e5_m_per_s": 2.3, "resistivity_times_mean_free_path_1e-16_ohm_m2": 20.5, "lowest_plasma_frequency_eV": 2.14, "highest_plasma_frequency_eV": 2.59, "resistivity_times_mean_free_path_along_best_axis_1e-16_ohm_m2": 18.1, "resistivity_times_mean_free_path_along_worst_axis_1e-16_ohm_m2": 26.0}, "ground_state": {"method": "r²SCAN", "program": "dft", "energy_above_hull_meV_per_atom": 0, "magnetic_order": "antiferromagnetic"}, "notes_on_the_results": {"notes": ["The plasma frequency is 2.59 eV along a, 2.56 along b and 2.14 along c, with a root mean square of 2.44.", "The resistivity times λ is 18.1 × 10⁻¹⁶ Ω m² along a, 19.1 along b and 26.0 along c, with a harmonic mean of 20.5.", "The remaining notes are on the crystal's structure and ground state.", "Learned potentials relaxed some other structures of this formula and put them higher, and DFT didn't calculate them, so one may still be lower."]}, "run_times": {"this_property": ["r²SCAN single point with band energies, 6 runs (12 atoms, 540 k-points, spin-polarised): from 37 s (bands at 320 k-points) to 1.8 min (bands at 455 k-points) on 16 vCPUs (AMD EPYC), summing to 6.5 min.", "BoltzTraP2, band interpolation and Boltzmann transport, 3 runs (12 atoms): from 3 s (10 bands, 140 irreducible k-points) to 7 s (12 bands, 910 irreducible k-points) on 4 vCPUs (Intel Xeon), summing to 14 s.", "Together these used 1.7 vCPU-hours."]}}